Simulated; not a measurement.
{"formula": "BaGaTeO6", "space_group": "P-31c", "property": "a calculation that gave no result", "of": {"calculation": "the phonons' Boltzmann equation", "settings": {"functional": "r2SCAN", "temperature": 300, "grain": 100}}, "method": {"name": "the phonons' Boltzmann equation, for the crystal as relaxed in r²SCAN", "program": "dft"}, "notes": ["The remaining notes are on the crystal's structure and ground state.", "Without a U, r²SCAN can turn an insulating oxide or halide with moments into a metal.", "r²SCAN can give a metal moments that are too large, or that the real one lacks, and can choose the wrong order."], "structure": {"cell": {"a": 5.228, "c": 11.429}, "sites": [["Ba", "2b", 0, 0, 0], ["Ga", "2c", "1/3", "2/3", 0.25], ["Te", "2d", "2/3", "1/3", 0.25], ["O", "12i", 0.0078, 0.3928, 0.6543]], "relaxed_in": "r²SCAN", "starting_structure": "a calculated one from the Alexandria database"}, "ground_state": {"method": "r²SCAN", "program": "dft", "energy_above_hull_meV_per_atom": 118, "magnetic_order": "ferromagnetic", "kind_of_order_is_decided_in_this_method": false}, "notes_on_the_results": {"notes": ["The conductivity isn't settled, since in 2 of the first 2 pairs of displaced supercells the electrons settled with other magnetic moments than the crystal's at rest. The supercells have other k-points and another smearing than the ground state, which can change a metal's moments too."]}, "run_times": {"this_calculation": ["Drawing of randomly displaced supercells: 2 s on 4 vCPUs (AMD EPYC).", "r²SCAN single point, 4 runs (spin-polarised): from 30 s (54 atoms, 18 k-points) to 68 s (90 atoms, 12 k-points) on 16 vCPUs, summing to 3.2 min.", "Together these used 51 vCPU-minutes."]}}